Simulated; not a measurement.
{"fragment": "SiF2CH3", "formula": "SiCH3F2", "face": "Ti₅Si₃(0001)", "about": "Part of a network of reactions for the thermal atomic layer deposition of Ti5Si3 on itself. The slab was cut from the crystal at rev-vdW-DF2's lattice (a = 7.444, c = 5.105 Å), and is 7.7 Å thick, with its lowest 53% of atoms held and Si and Ti outermost. In rev-vdW-DF2 it had the lowest surface energy of 13 endings of 3 low-index faces that aren't polar, each in its smallest cell, at chemical potentials midway between those of the film's equilibria with its two neighbouring solids. It's a magnet in rev-vdW-DF2, with up to 0.3 μB on an atom, and the learned potentials that proposed its structures take no spin. In rev-vdW-DF2's tests of this slab with Cl, CO and an adatom, a finer k-mesh than the energies' moved an energy of adsorption by up to 0.005 eV (0.2%), and more held layers by 0.08 eV (3.8%), where the percentages are of those energies' mean size. The moments lie in the slab's held underside, and the calculated crystal has none. They vary by a few μB a cell with the method and the k-mesh, at little cost in energy. r²SCAN+rVV10 would make the clean slab a stronger magnet, and 10 meV an atom lower than without spin, but that state isn't used.", "method": "Plane-wave PAW DFT. rev-vdW-DF2 made the structures and vibrations, from starts that learned potentials proposed, and r²SCAN+rVV10, optB88-vdW and RPBE are single points on those structures. optB88-vdW is close kin to rev-vdW-DF2, so their agreement shows little, and RPBE has no dispersion, so it binds large fragments too weakly. A star marks what is adsorbed. Each fragment is alone in its cell on a clean face, where a film that grows is crowded and rough. Energies are electronic, with no zero-point energy unless they say so. The slab is Ti54Si36, with its lowest 48 atoms held, in a cell of 1.44 nm² by 25 Å, with a dipole correction. Its k-mesh is 2×2 shifted for structures and 3×3 shifted for energies, which are extrapolated from a Gaussian smearing of 0.2 eV. Each energy had a search for lower electronic states. rev-vdW-DF2's also tested for a magnet, and the other methods have spin only where it found one. Free molecules and solids were relaxed in rev-vdW-DF2 too, in cells and meshes of their own, and each method has one cutoff for them and the slab. Atoms count as bonded within 1.22 times the sum of their covalent radii plus 0.1 Å, and hollows of different stacking aren't told apart. Wavenumbers are with the slab held still, so by the reduced mass the stretch of a bond to one of its atoms is too low, by up to about half where that atom is much the lighter.", "search": "The learned potential PET-MAD relaxed 112 starts, which were made by docking it at random sites. It then tried 64 changes to the lowest. Another learned potential relaxed 144 more starts. DFT relaxed 4 of the proposed structures.", "known_errors": ["Against 9 binding energies of H, O and small molecules on Ru, Rh and Ir, derived from measurements, the mean absolute error was 0.33 eV (29% of the mean size) in rev-vdW-DF2, 0.49 (43%) in r²SCAN+rVV10, 0.33 (29%) in optB88-vdW and 0.29 (25%) in RPBE. In rev-vdW-DF2, all of them were too strong. RPBE's error is mostly that of NH₃ and two alkanes, which it binds too weakly or not at all. In rev-vdW-DF2, 7 differences between them of over 0.2 eV (0.61 on average) were 25% off, and 100% had the right sign. So rev-vdW-DF2 missed our pass mark (0.2 eV and 25%, with differences under 50% off and 85% right in sign). Trends between faces are barely tested. No measured case had a halogen, a precursor or a large ligand, or was on Mo or a compound.", "A random 75 early fragments were searched again, about three times as hard and from another seed. In rev-vdW-DF2 that found a state over 0.1 eV lower (3% of a mean formation energy) in 6 of them, by at most 0.8 eV. The larger ones among them had had about 50 to 65 starts on PET-MAD, where later ones have 112."], "first_starts_that_became_something_else_on_PET-MAD": {"SiFCH3* + F*": 15}, "formation_energy_eV": {"reaction": "CH4(g) + SiH4(g) + 2 HF(g) → SiF2CH3* + 3.5 H2(g)", "rev-vdW-DF2": -4.15, "r²SCAN+rVV10": -4.42, "optB88-vdW": -4.24, "RPBE": -2.95, "range": "1.47 eV, 37% of their mean size (0.27 eV without RPBE)", "signs": "agree"}, "in_rev-vdW-DF2": {"bonded": "Si to 3 Ti; F to 1 Ti (×2)", "bonds_to_the_slab_Å": {"Si5–Ti(s)": [2.6, 2.66, 2.66], "F6–Ti(s)": [2.28], "F7–Ti(s)": [2.27]}, "own_bonds_Å": {"C1–H2": 1.1, "C1–H3": 1.1, "C1–H4": 1.1, "C1–Si5": 1.88, "Si5–F6": 1.69, "Si5–F7": 1.69}, "bader_charge_e": -0.74, "bader_charges_e": {"C1": -0.74, "H2": 0.04, "H3": 0.02, "H4": 0.04, "Si5": 1.62, "F6": -0.86, "F7": -0.86}, "work_function_eV": {"clean": 4.54, "with_it": 4.4}, "d_band_centre_of_the_bonded_atoms_when_clean_eV": 0.95, "moment_of_the_cell_μB": {"clean": 2.07, "with_it": 2.68}, "largest_move_of_a_slab_atom_Å": 0.15, "wavenumbers_cm-1": "60 91 112 133 136 178 199 251 253 349 612 655 703 754 769 1238 1383 1389 2918 2987 3031", "structure_Å": "C1 0.00 0.00 2.98; H2 -0.39 -0.81 3.61; H3 -0.86 0.50 2.51; H4 0.51 0.75 3.61; Si5 1.21 -0.70 1.73; F6 2.72 -0.07 2.16; F7 1.42 -2.32 2.16; Ti(s) 1.29 -2.63 -0.09; Ti(s) -0.25 0.15 -0.25; Ti(s) 2.92 0.20 -0.09"}, "doubts": ["Some of these results are doubtful; see the notes after them."], "notes_on_the_results": {"doubts": ["It has no spin in r²SCAN+rVV10, which would make the slab a stronger magnet. Its energy includes rev-vdW-DF2's change with spin less the clean slab's, of -0.01 eV.", "It had the program's warning on its electronic state: unconfirmed state."]}, "run_times": ["a search for a fragment's poses with the learned potential PET-MAD (97 atoms): 819 s on 16 vCPUs (Intel Xeon).", "relaxations with a learned potential, and not DFT (97 atoms): 30 s on one shared H100.", "rev-vdW-DF2 relaxation of a slab, 5 runs (90 to 97 atoms): 360 to 2,884 s each on 16 vCPUs (AMD EPYC, Intel Xeon).", "rev-vdW-DF2 single point on a slab, with a search for lower electronic states, 5 runs (90 to 97 atoms): 38 to 9,352 s each on 16 vCPUs (AMD EPYC, Intel Xeon).", "r²SCAN+rVV10 single point on a slab, with a search for lower electronic states, 2 runs (90 to 97 atoms): 301 to 334 s each on 16 vCPUs (AMD EPYC, Intel Xeon).", "optB88-vdW single point on a slab, with a search for lower electronic states, 2 runs (90 to 97 atoms): 849 to 889 s each on 16 vCPUs (AMD EPYC).", "RPBE single point on a slab, with a search for lower electronic states, 2 runs (90 to 97 atoms): 1,046 to 1,175 s each on 16 vCPUs (AMD EPYC).", "rev-vdW-DF2 force constants of an adsorbate by finite differences in the DFT code, 2 runs (97 atoms): 899 to 1,041 s each on 16 vCPUs (AMD EPYC, Intel Xeon)."]}